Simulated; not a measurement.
{"formula": "HoTl3", "space_group": "Pm-3m", "property": "electric field gradients and quadrupole couplings", "method": {"name": "r²SCAN", "program": "our DFT code", "known_error": "In our tests on 74 crystals, 83 quadrupole couplings of various elements lay typically 10% from the measured ones, and within 25% four times in five, though small ones can be far off."}, "notes": ["The gradients are for atoms at rest. Vzz is the tensor's principal value of largest size.", "Spin–orbit coupling is left out, which can move the gradients at and beside Tl. In our tests it moved some heavy elements' by next to nothing, and Bi's in Bi₂Se₃ by over half.", "We haven't compared a gradient at Tl with measurement, so the known error doesn't cover it.", "In our tests on five metals of lanthanides with 4f in the core, each relaxed in both codes, our DFT code's and VASP's gradients at atoms other than the lanthanide and Pt differed by up to a quarter, and small ones and their asymmetries by more.", "The remaining notes are on the crystal's structure and ground state.", "Ho is calculated as trivalent, with its 4f electrons held in the core, so their moment and levels are left out. Its PAW file is pslibrary's, regenerated with an added f projector that was set by agreement with VASP.", "The ground state's values with spin–orbit coupling are our DFT code's without it, plus the changes that VASP finds in r²SCAN, since our DFT code can't add it with our PAW files that hold 4f electrons in the core."], "caution": "The crystal's structure or ground state is in some doubt; see the notes after the results.", "structure": {"cell": {"a": 4.709}, "sites": [["Ho", "1a", 0, 0, 0], ["Tl", "3c", 0, 0.5, 0.5]], "relaxed_in": "r²SCAN", "starting_structure": "a measured one from the Crystallography Open Database"}, "values": {"sites": {"Ho": {"Vzz_1e21_V_per_m2": 0.0}, "Tl": {"Vzz_1e21_V_per_m2": 29.0, "asymmetry": 0.0, "Vzz_axis": "along ⟨100⟩"}}}, "ground_state": {"method": "r²SCAN", "program": "our DFT code", "energy_above_hull_meV_per_atom": 0, "magnetic_order_without_4f_moments": "none"}, "notes_on_the_results": {"notes": ["Among the atoms of Tl, Vzz lies along 3 different directions.", "By Löwdin's projections, Tl's p orbital along the axis of Vzz holds 0.50 electrons, and the two across it 0.69 each on average. These counts move charge from anions to cations, so they compare only between sites with like neighbours, and to about 0.03 electron. In our tests an imbalance of under 0.2 electron followed the gradient poorly.", "The remaining notes are on the crystal's structure and ground state.", "Learned potentials relaxed some other structures of this formula and put them higher, and DFT didn't calculate them, so one may still be lower."]}, "run_times": {"this_property": ["Our DFT code, r²SCAN single point with electric field gradients, 2 runs (4 atoms): 11 s (4,000 k-points) and 15 s (9,826 k-points) on 4 vCPUs (AMD EPYC).", "Our DFT code, r²SCAN single point (4 atoms, 2,048 k-points): 10 s on 4 vCPUs (AMD EPYC).", "Together these used 2.4 vCPU-minutes."]}}